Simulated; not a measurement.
{"material": "amorphous SiO₂/largely crystalline HfO₂ with an oxide layer of 75% Pa and 25% V", "family": "dipole layers between amorphous silica and largely crystalline hafnia", "design": {"dopant": "V", "codopant": "Pa", "share": 75}, "added_cations_1e14_per_cm2": {"Pa": 5.44, "V": 1.81}, "method": "Learned potentials made this structure. NEP89 quenched the two films, and PET-MAD relaxed them, and then, with every mass set to 25 u, melted the middle of the stack at 5000 K, held it at 3200 K for 4.5 ps, cooled it to 1400 K in 9 ps and then to 100 K, and relaxed it. r²SCAN at 500 eV (PAW, Γ point, dipole correction) then relaxed it for up to 12 steps, towards 0.12 eV/Å. Atoms tagged 0 stayed where the potentials put them, and those tagged 2 moved as one body. The undoped stacks' and crystalline oxides' values were calculated beforehand in the DFT code, with the same PAW files. A threshold shift is the vacuum step of a blank, which is the same stack with a layer of HfO₂, less this stack's.", "check_against_measurements": "This method missed its check: for six elements, differences between mean shifts were 0.32 V off, where 0.25 was allowed and predicting no change gives 0.44. That supports a large change's direction, and not its size. The other quantities are unchecked. No measured shift was compared for Pa. No measured shift was compared for V.", "limits": "There is no silicon channel, gate metal or fixed charge, and the layer was put at the interface by hand. The potentials have no explicit long-range electrostatics. PET-MAD's energies favour large dipoles more than r²SCAN's do, so it probably exaggerates differences between layers. The slab's free faces can set its gap. The melt's height is fixed by an assumed volume for each oxide, which the added thickness mostly repeats.", "note": "This is one small glass. Its step scatters from glass to glass by 0.6 to 1.2 V, depending on the layer, so only the mean of many is a prediction. A state's shares are as the DFT code divides it among the atoms, and another division would give other shares.", "zero_of_the_shifts": "The blank only adds HfO₂ to HfO₂, which should shift nothing, yet its vacuum step lies 0.26 ± 0.05 V from that of the stack with no layer, for an unknown cause. So the zero of these shifts is unsure by about that much, and those from the blank were mostly more negative than the measured ones.", "threshold_shift_of_all_cells_V": {"mean": -0.267, "standard_error": 0.06, "cells": 127, "mean_from_the_stack_with_no_layer": -0.001}, "r2SCAN": {"vacuum_step_hafnia_less_silica_eV": -0.986, "slab_gap_eV": 1.635, "highest_filled_state_shares": {"O": 0.93, "Si": 0.0, "Hf": 0.04, "Pa": 0.02, "V": 0.0}, "lowest_empty_state_shares": {"O": 0.24, "Si": 0.02, "Hf": 0.0, "Pa": 0.0, "V": 0.73}, "threshold_shift_V": 0.07, "largest_force_left_eV_per_angstrom": 0.096, "dopants": {"Pa": {"effective_coordination_number": 5.33, "oxygen_bond_angstrom": 2.144, "share_of_its_oxygens_on_Si": 0.13, "share_of_its_oxygens_on_Hf": 0.77}, "V": {"effective_coordination_number": 3.25, "oxygen_bond_angstrom": 1.706, "share_of_its_oxygens_on_Si": 0.62, "share_of_its_oxygens_on_Hf": 0.12}}, "Si_O_Si_bridges": 42, "oxygens_on_one_Si": 12, "O_O_bonds": 0}, "structure_from_the_learned_potentials": {"cell_angstrom": [10.5, 10.5, 30.0], "elements": "O O O O O O O O O O Si O O Si O Si O Si Si Si O O Si O Si Si O O O O O O O O O Si Si Si Si O O O O Si Si Si Si O O O O O O Si O Si Si Si O Si Si O O O Si O O O O O O O O O Hf O O Hf O O O O Hf Hf O Hf Hf O O O O O O O Hf Hf Hf O O O Hf O O O O Hf O O O O O Hf Hf O O O O Hf O O O Hf Hf O O Hf Hf O O O Hf O Hf O O Hf Hf O Hf O Hf O O O O O O O Pa O O V O Pa O O O V O O O Pa O O O O O O Pa O Pa Pa", "tags": "1111110101100110011011001100011111101000000011001010110101000101010000002122121222221111211211111221122111122212122222112121221122222111112122111111111111111111111111111111", "positions_angstrom": [[2.497, 2.036, 13.342], [0.046, 6.186, 13.741], [9.801, 9.926, 10.992], [1.473, 0.413, 9.744], [1.816, 5.403, 11.903], [4.56, 5.234, 19.418], [4.453, 9.65, 6.8], [9.592, 8.772, 13.554], [8.537, 1.467, 6.352], [8.114, 7.222, 10.637], [3.404, 5.558, 11.979], [7.376, 3.233, 5.039], [0.946, 4.693, 7.041], [3.664, 2.52, 12.331], [8.853, 3.652, 15.302], [6.876, 3.673, 8.962], [5.668, 2.308, 6.564], [9.575, 2.226, 15.301], [1.7, 1.956, 10.204], [7.638, 4.477, 6.08], [7.569, 4.731, 9.969], [6.966, 2.122, 9.464], [7.037, 1.801, 5.824], [3.736, 7.984, 8.859], [6.768, 1.251, 15.438], [10.472, 10.28, 9.552], [4.227, 7.091, 6.453], [0.634, 2.072, 6.632], [2.06, 8.692, 6.934], [7.001, 9.303, 12.363], [4.004, 5.882, 10.501], [5.627, 7.818, 10.713], [10.426, 1.924, 13.982], [0.676, 2.159, 11.465], [9.901, 5.523, 11.165], [10.15, 5.696, 7.064], [0.02, 9.201, 12.312], [1.544, 3.213, 7.37], [5.978, 0.838, 9.211], [6.539, 0.26, 5.447], [0.088, 8.867, 8.766], [5.784, 6.479, 8.429], [7.687, 3.846, 7.578], [4.573, 2.698, 7.69], [6.952, 7.813, 11.612], [4.781, 7.004, 9.616], [0.469, 8.68, 7.184], [9.09, 5.178, 5.939], [5.708, 0.118, 10.606], [5.279, 3.87, 8.604], [1.075, 10.356, 12.8], [10.352, 9.984, 6.408], [3.177, 2.23, 10.823], [1.019, 1.469, 12.914], [9.738, 0.863, 8.539], [0.453, 6.25, 12.177], [5.798, 6.813, 6.822], [8.789, 5.817, 10.037], [4.536, 1.378, 8.645], [9.944, 0.983, 6.938], [3.575, 8.362, 7.27], [6.772, 7.089, 13.087], [6.461, 5.6, 5.993], [6.164, 0.798, 16.862], [6.073, 9.755, 6.663], [4.506, 2.505, 19.03], [9.519, 5.755, 8.557], [6.605, 8.215, 6.511], [3.15, 3.108, 7.029], [6.627, 10.364, 8.079], [1.504, 2.949, 8.957], [10.481, 7.232, 6.667], [4.629, 1.301, 23.144], [2.18, 4.919, 15.969], [1.127, 8.022, 24.534], [1.124, 9.276, 22.95], [10.269, 7.56, 16.784], [6.376, 5.437, 23.433], [6.502, 2.706, 20.683], [1.129, 6.55, 23.146], [6.375, 4.062, 24.904], [8.123, 9.278, 22.951], [9.876, 5.439, 23.433], [4.628, 2.77, 24.535], [7.702, 8.556, 15.385], [3.023, 6.642, 19.513], [1.215, 3.893, 20.743], [6.463, 5.906, 17.618], [8.126, 6.553, 23.143], [9.805, 2.719, 20.312], [9.965, 5.11, 21.263], [1.13, 4.024, 22.954], [7.902, 2.655, 18.163], [9.78, 10.336, 21.379], [1.075, 9.202, 20.898], [2.931, 1.105, 19.404], [6.32, 6.476, 19.649], [2.878, 1.623, 24.961], [2.876, 4.064, 24.912], [9.81, 5.026, 17.451], [8.198, 3.882, 20.871], [9.872, 1.624, 24.961], [2.878, 6.874, 24.961], [6.364, 5.168, 21.298], [0.094, 2.367, 16.594], [9.447, 7.316, 14.984], [1.302, 5.302, 19.101], [6.376, 9.314, 24.909], [8.127, 1.306, 23.135], [4.627, 6.552, 23.142], [4.738, 7.738, 19.324], [9.874, 0.188, 23.434], [4.596, 3.773, 20.772], [6.375, 6.871, 24.96], [9.876, 6.874, 24.959], [4.632, 9.277, 22.949], [4.624, 4.025, 22.952], [2.876, 0.188, 23.433], [5.146, 8.19, 15.062], [1.161, 8.092, 19.073], [1.126, 1.3, 23.15], [4.7, 9.09, 20.868], [4.628, 8.022, 24.533], [6.402, 10.433, 21.273], [2.877, 9.315, 24.902], [8.126, 2.772, 24.53], [1.056, 4.086, 17.31], [8.113, 0.036, 19.225], [8.126, 4.03, 22.948], [6.381, 1.621, 24.958], [8.126, 8.022, 24.535], [9.875, 4.065, 24.905], [6.379, 0.185, 23.433], [2.792, 5.211, 21.246], [7.925, 5.966, 15.234], [1.507, 8.932, 17.17], [8.099, 9.173, 20.829], [4.052, 4.105, 12.483], [1.126, 2.774, 24.538], [1.03, 0.352, 19.744], [2.877, 5.436, 23.438], [9.871, 9.315, 24.906], [2.897, 7.217, 17.462], [5.039, 5.255, 15.393], [7.251, 4.177, 12.486], [2.002, 8.297, 15.286], [9.889, 7.88, 20.859], [4.294, 9.76, 12.642], [6.303, 1.265, 18.958], [0.722, 7.821, 11.768], [8.409, 1.116, 15.511], [5.567, 0.128, 12.36], [3.871, 6.484, 13.201], [3.3, 6.698, 15.397], [6.331, 2.79, 15.133], [6.456, 7.906, 21.137], [8.019, 7.787, 19.116], [6.514, 8.69, 14.291], [5.099, 1.833, 12.626], [8.097, 5.192, 19.372], [2.955, 10.449, 21.25], [9.938, 1.221, 18.639], [2.839, 7.957, 21.012], [1.507, 2.748, 18.779], [6.289, 0.13, 14.265], [10.322, 10.199, 17.418], [2.842, 2.664, 20.976], [4.664, 10.423, 19.327], [7.661, 4.534, 16.869], [2.554, 0.003, 17.722], [9.827, 6.707, 19.052], [6.224, 4.762, 13.855]]}, "structure_after_r2SCAN": {"cell_angstrom": [10.5, 10.5, 30.0], "elements": "O O O O O O O O O O Si O O Si O Si O Si Si Si O O Si O Si Si O O O O O O O O O Si Si Si Si O O O O Si Si Si Si O O O O O O Si O Si Si Si O Si Si O O O Si O O O O O O O O O Hf O O Hf O O O O Hf Hf O Hf Hf O O O O O O O Hf Hf Hf O O O Hf O O O O Hf O O O O O Hf Hf O O O O Hf O O O Hf Hf O O Hf Hf O O O Hf O Hf O O Hf Hf O Hf O Hf O O O O O O O Pa O O V O Pa O O O V O O O Pa O O O O O O Pa O Pa Pa", "tags": "1111110101100110011011001100011111101000000011001010110101000101010000002122121222221111211211111221122111122212122222112121221122222111112122111111111111111111111111111111", "positions_angstrom": [[2.656, 1.936, 13.273], [0.218, 6.066, 13.648], [9.917, 9.906, 10.99], [1.546, 0.393, 9.621], [1.813, 5.206, 11.696], [4.883, 5.006, 19.163], [4.453, 9.65, 6.8], [9.772, 8.671, 13.481], [8.537, 1.467, 6.352], [8.141, 7.242, 10.517], [3.386, 5.472, 11.842], [7.376, 3.233, 5.039], [0.946, 4.693, 7.041], [3.788, 2.488, 12.259], [9.077, 3.456, 15.055], [6.876, 3.673, 8.962], [5.668, 2.308, 6.564], [9.766, 2.017, 15.164], [1.796, 1.911, 10.147], [7.638, 4.477, 6.08], [7.525, 4.756, 9.968], [6.965, 2.125, 9.459], [7.037, 1.801, 5.824], [3.736, 7.984, 8.859], [6.973, 1.086, 15.4], [10.519, 10.287, 9.53], [4.227, 7.091, 6.453], [0.634, 2.072, 6.632], [2.06, 8.692, 6.934], [7.059, 9.206, 12.303], [4.001, 5.808, 10.384], [5.612, 7.75, 10.725], [10.601, 1.612, 13.884], [0.808, 2.044, 11.431], [9.845, 5.462, 11.162], [10.15, 5.696, 7.064], [0.184, 9.086, 12.224], [1.544, 3.213, 7.37], [5.978, 0.838, 9.211], [6.539, 0.26, 5.447], [0.088, 8.867, 8.766], [5.784, 6.479, 8.429], [7.687, 3.846, 7.578], [4.573, 2.698, 7.69], [6.989, 7.738, 11.541], [4.77, 6.985, 9.595], [0.469, 8.68, 7.184], [9.09, 5.178, 5.939], [5.765, 0.094, 10.602], [5.279, 3.87, 8.604], [1.337, 10.176, 12.65], [10.352, 9.984, 6.408], [3.281, 2.185, 10.758], [1.221, 1.282, 12.817], [9.738, 0.863, 8.539], [0.52, 6.126, 12.067], [5.798, 6.813, 6.822], [8.782, 5.805, 10.01], [4.536, 1.378, 8.645], [9.944, 0.983, 6.938], [3.575, 8.362, 7.27], [6.91, 6.936, 12.978], [6.461, 5.6, 5.993], [6.405, 0.583, 16.807], [6.073, 9.755, 6.663], [4.858, 2.25, 18.858], [9.519, 5.755, 8.557], [6.605, 8.215, 6.511], [3.15, 3.108, 7.029], [6.627, 10.364, 8.079], [1.504, 2.949, 8.957], [10.481, 7.232, 6.667], [4.967, 1.105, 22.864], [2.463, 4.712, 15.741], [1.465, 7.826, 24.254], [1.462, 9.08, 22.67], [10.473, 7.355, 16.733], [6.714, 5.242, 23.153], [6.8, 2.52, 20.541], [1.467, 6.355, 22.866], [6.713, 3.867, 24.624], [8.461, 9.082, 22.671], [10.214, 5.244, 23.153], [4.966, 2.575, 24.255], [7.856, 8.365, 15.297], [3.356, 6.413, 19.263], [1.545, 3.649, 20.496], [6.726, 5.644, 17.374], [8.464, 6.358, 22.863], [10.206, 2.5, 20.199], [10.282, 4.958, 20.936], [1.468, 3.829, 22.674], [8.291, 2.417, 18.196], [10.126, 10.16, 21.083], [1.425, 8.974, 20.644], [3.269, 0.874, 19.141], [6.655, 6.276, 19.389], [3.216, 1.427, 24.681], [3.214, 3.868, 24.632], [10.13, 4.8, 17.225], [8.529, 3.642, 20.57], [10.21, 1.429, 24.681], [3.216, 6.679, 24.681], [6.717, 4.988, 21.022], [0.284, 2.193, 16.444], [9.656, 7.196, 14.912], [1.649, 5.054, 18.826], [6.714, 9.119, 24.629], [8.465, 1.11, 22.855], [4.965, 6.357, 22.862], [5.06, 7.507, 19.061], [10.212, -0.008, 23.154], [4.91, 3.57, 20.532], [6.713, 6.676, 24.68], [10.214, 6.678, 24.679], [4.97, 9.082, 22.668], [4.962, 3.83, 22.672], [3.214, -0.007, 23.153], [5.278, 8.117, 14.892], [1.515, 7.82, 18.866], [1.464, 1.105, 22.87], [5.008, 8.852, 20.608], [4.966, 7.826, 24.253], [6.745, 10.254, 20.968], [3.215, 9.12, 24.622], [8.464, 2.576, 24.25], [1.369, 3.863, 17.078], [8.479, -0.19, 18.984], [8.464, 3.834, 22.668], [6.719, 1.426, 24.678], [8.464, 7.827, 24.254], [10.213, 3.87, 24.625], [6.717, -0.01, 23.153], [3.124, 5.006, 20.981], [8.248, 5.783, 15.148], [1.777, 8.785, 16.998], [8.461, 8.935, 20.566], [4.144, 4.084, 12.372], [1.464, 2.578, 24.258], [1.387, 0.069, 19.439], [3.215, 5.24, 23.158], [10.209, 9.12, 24.626], [3.222, 7.011, 17.208], [5.315, 5.174, 14.94], [7.661, 3.679, 12.406], [2.148, 8.116, 15.135], [10.226, 7.698, 20.627], [4.35, 9.816, 12.634], [6.64, 1.003, 18.901], [0.8, 7.686, 11.627], [8.609, 0.924, 15.449], [5.67, 0.102, 12.365], [3.68, 6.52, 13.01], [3.52, 6.547, 15.181], [6.586, 2.649, 15.169], [6.772, 7.725, 20.878], [8.364, 7.536, 18.912], [6.691, 8.557, 14.182], [5.244, 1.85, 12.597], [8.416, 4.973, 19.081], [3.276, 10.237, 20.99], [10.268, 1.011, 18.472], [3.187, 7.734, 20.771], [1.806, 2.481, 18.534], [6.466, 0.029, 14.197], [10.644, 10.03, 17.169], [3.156, 2.452, 20.731], [4.971, 10.184, 19.089], [7.994, 4.311, 16.721], [2.923, -0.2, 17.432], [10.18, 6.449, 18.868], [6.567, 4.432, 13.616]]}, "run_times": ["melt and quench of 2 cells with the learned potential PET-MAD, 64 runs (172 atoms): 1,989 to 6,439 s each on 4 vCPUs (AMD EPYC, Intel Xeon).", "r²SCAN relaxation, 128 runs (172 atoms): 423 to 2,079 s each on 16 vCPUs (AMD EPYC, Intel Xeon).", "HSE06 single point, 4 runs (172 atoms): 623 to 1,666 s each on 16 vCPUs (AMD EPYC, Intel Xeon)."]}